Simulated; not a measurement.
{"formula": "In4As3P", "space_group": "Pmm2", "property": "point defect", "of": {"defect": "Mg on In's site", "site": ["In", "1b", 0, 0.5, 0.0151]}, "method": {"name": "r²SCAN+rVV10 supercell at one k-point, searched from several starting structures in PBEsol, corrected for its size, and set against HSE06's band edges", "program": "VASP 6.6.1, with our DFT code for the band edges and the permittivity, and pydefect 0.10.1 for the correction", "known_error": "Twenty-four acceptors' levels were 0.26 eV from measured ones on average, and mostly too deep; formation energies were 0.5 eV off for Schottky and Frenkel pairs, nearly all in halides, and a like calculation of neutral oxygen vacancies was 0.8 eV off."}, "notes": ["Only the nearest neighbours are listed, so longer bonds may be left out."], "caution": "Some of these results are doubtful; see the notes after them.", "values": {"host_band_gap_eV": 0.64, "stable_charges": [0, -1], "transition_levels": [{"charges": "0/-1", "above_valence_band_eV": 0.02, "below_conduction_band_eV": 0.62, "kind": "shallow acceptor"}], "formation_energy_with_fermi_level_at_valence_band_top_eV": {"0": 0.93, "-1": 0.95}, "formation_energy_with_fermi_level_in_mid_gap_eV": 0.63, "growth_for_these_energies": {"favours_the_defect": "most", "chemical_potentials_from_elements_at_0_K_eV": {"Mg": -1.23, "In": -0.51}, "in_equilibrium_with": ["solid InAs from the Materials Project", "solid Mg₃P₂ from the Materials Project", "solid MgP₄ from the Materials Project"]}}, "structure": {"cell": {"a": 4.264, "b": 8.531, "c": 6.032}, "sites": [["In", "1a", 0, 0, 0], ["In", "1b", 0, 0.5, 0.0151], ["In", "2h", 0.5, 0.2559, 0.4998], ["As", "1c", 0.5, 0, 0.2544], ["As", "2g", 0, 0.2536, 0.7538], ["P", "1d", 0.5, 0.5, 0.2532]], "relaxed_in": "r²SCAN+rVV10", "starting_structure": "a calculated one from the Materials Project"}, "ground_state": {"method": "r²SCAN+rVV10", "program": "our DFT code", "energy_above_hull_meV_per_atom": 2, "magnetic_order": "none"}, "notes_on_the_results": {"notes": ["Charges from +1 to −1 were calculated, in a supercell of 48 atoms whose images lie 10.4 Å apart. There, at one mean-value k-point, away from Γ, VASP relaxed ten defect structures with PBEsol, and then, with r²SCAN+rVV10, the best at each charge that the defect held. A relaxation stops, often at its first step in the second functional, once it is predicted to gain under 4 meV more in the first or 8 meV in the second, and that gain is counted. One that runs out of steps may have up to 50 meV left. The size correction (after Kumagai and Oba) uses a static permittivity of 13.7 to 14.4 by axis, from our DFT code's perturbation theory with r²SCAN. That functional gives this crystal a direct gap of only 0.36 eV, so the permittivity is a rough one, from a coarse k-mesh that avoids the points of high symmetry. Of three sites it is on the one that is lowest at a charge of −1, by 0.05 and 0.10 eV in PBEsol. Its other charges were started only there, and on another site its levels may differ.", "Aligned by the mean electrostatic potential, HSE06's valence-band top lies 0.16 eV below r²SCAN+rVV10's, and its conduction-band bottom 0.15 eV above r²SCAN+rVV10's, whose gap is 0.33 eV with the supercell's settings. Unless it is said below, a deep level stays put while those edges move, so its depth changes by that edge's shift.", "The level (0/−1) is shallow: no deeper state of its hole was found by a search that began in PBEsol, and a hydrogen-like model with a calculated band mass of 0.26 free-electron masses binds it by roughly 0.018 eV.", "At a charge of −1, it has 2 P at 2.51 Å and 2 As at 2.58 Å, where In had 2 P at 2.57 Å and 2 As at 2.63 Å.", "These energies put the crystal 2 meV per atom above its competing phases of other formulas, which is within the functional's error, so it is taken as level with them, which narrows the chemical potentials' range or fixes them.", "With the Fermi level at the valence-band top, the formation energy is 2.66 eV at a charge of +1. By these runs that charge is never stable, and in a larger cell the defect may not keep it.", "The remaining notes are on the crystal's structure and ground state.", "In r²SCAN+rVV10, a gap as narrow as this crystal's is often half the real one, or less."]}, "run_times": {"this_property": ["Our DFT code, r²SCAN single point, 2 runs (8 atoms): 10 s (54 k-points) and 20 s (180 k-points) on 4 vCPUs (AMD EPYC).", "Our DFT code, r²SCAN single point with band energies (8 atoms, 108 k-points, bands at 135 k-points): 10 s on 16 vCPUs (AMD EPYC).", "Our DFT code, r²SCAN single point with band energies, 3 runs (8 atoms, 108 k-points): from 10 s (bands at 4 k-points) to 14 s (bands at 17 k-points) on 4 vCPUs (AMD EPYC), summing to 35 s.", "Our DFT code, HSE06 single point with band energies (8 atoms, 108 k-points, bands at 3 k-points): 2.3 min on 16 vCPUs (AMD EPYC).", "Our DFT code, r²SCAN DFPT permittivity and Born charges with their ground state (8 atoms, 54 k-points): 87 s on 16 vCPUs (AMD EPYC).", "Our DFT code, r²SCAN DFPT Γ-point phonons with their ground state (8 atoms, 54 k-points): 7.7 min on 16 vCPUs (AMD EPYC).", "pydefect, finite-size charge corrections, 9 runs: 2 to 3 s each on 4 vCPUs (AMD EPYC), summing to 23 s.", "Its runs, timed or not, include those on the perfect crystal, and any on an element, but not those behind its hull of competing phases."]}}